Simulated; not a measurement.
{"formula": "Ca2Ti3O8", "space_group": "C2/m", "property": "point defect", "of": {"defect": "Ti vacancy", "site": ["Ti", "4h", 0, 0.2662, 0.5]}, "method": {"name": "HSE06 supercell at one k-point, with the atoms held where r²SCAN left them after a search in PBEsol, and corrected for its size", "program": "VASP 6.6.1, with our DFT code for the band gap and the permittivities, and pydefect 0.10.1 for the correction", "known_error": "This sort of defect wasn't checked systematically, but donors' levels deeper than 0.1 eV were 0.3 eV from measured ones on average, and anion vacancies' 0.5 eV."}, "notes": ["Each charge's spin was chosen at a k-point that splits degenerate levels, and in PBEsol unless another came close there, so a higher one may be the true one. Only the nearest neighbours are listed, so longer bonds may be left out.", "The remaining notes are on the crystal's structure and ground state.", "In a wide-gap oxide of Ti, V, Nb, Ta, Mo or W, the gap in r²SCAN is typically 0 to 15% below the measured edge of absorption, by our tests."], "caution": "Some of these results are doubtful; see the notes after them.", "structure": {"cell": {"a": 11.134, "b": 6.07, "c": 5.05, "beta": 110.51}, "sites": [["Ca", "4i", 0.2747, 0, 0.8382], ["Ti", "2a", 0, 0, 0], ["Ti", "4h", 0, 0.2662, 0.5], ["O", "4i", 0.0994, 0, 0.4054], ["O", "4i", 0.3965, 0, 0.548], ["O", "8j", 0.1037, 0.2201, 0.8933]], "relaxed_in": "r²SCAN", "starting_structure": "a calculated one from the Materials Project"}, "values": {"host_band_gap_eV": 4.42, "stable_charges": null, "transition_levels": [{"charges": "+4/+3", "above_valence_band_eV": 0.72, "below_conduction_band_eV": 3.7}, {"charges": "+3/-1", "above_valence_band_eV": null, "below_conduction_band_eV": null}, {"charges": "-1/-4", "above_valence_band_eV": null, "below_conduction_band_eV": null}]}, "ground_state": {"method": "r²SCAN", "program": "our DFT code", "energy_above_hull_meV_per_atom": 9, "magnetic_order": "none"}, "notes_on_the_results": {"notes": ["Charges from +4 to −4 were calculated, in a supercell of 78 atoms whose images lie 10.1 Å apart. There, at one mean-value k-point, away from Γ, VASP relaxed 81 defect structures with PBEsol, and then, with r²SCAN, the best at each charge that the defect held. A relaxation stops, often at its first step in the second functional, once it is predicted to gain under 4 meV more in the first or 8 meV in the second, and that gain is counted. One that runs out of steps may have up to 50 meV left. The size correction (after Kumagai and Oba) uses a static permittivity of 11 to 65 by axis. Of two sites it is on the one that is lowest at a charge of −4, by 0.55 eV in PBEsol. Its other charges were started only there, and on another site its levels may differ.", "VASP then ran HSE06 on nine of the defect's structures and on the perfect cell, with the atoms held. Those are the states that were stable in r²SCAN or might become so, and the hybrid hasn't tested any other charge. The valence-band top is the perfect cell's highest level, moved by r²SCAN's step from its k-point to the true top, and the gap of 4.4 eV is HSE06's by our DFT code.", "The study in r²SCAN has these doubts. The closed shell at a charge of +2 came out unstable beside a stable open one, from whose structure it wasn't started. So a lower form or spin of it may have been missed, and its energy and levels aren't settled. The closed shell at a charge of −2 came out unstable beside a stable open one, from whose structure it wasn't started. So a lower form or spin of it may have been missed, and its energy and levels aren't settled. That charge may be the lowest in mid-gap, so the energy there isn't settled. The hybrid ran only on its structures, so a level beside a charge of +2 and −2 isn't settled here either.", "A hybrid can put a charge's structures and spins in another order than r²SCAN does, and tends to favour bonds between anions. So any other one that r²SCAN had relaxed was to be repeated too, if by r²SCAN's differences of energy it would come within 0.2 eV of being stable in HSE06, or within 0.8 eV where it has more such bonds than r²SCAN's choice. That added three runs, at a charge of +3 and +2. For the charge of +3, a state with one more such bond lies 0.35 eV below the first one that HSE06 ran, and takes its place. r²SCAN had put it 0.08 eV above its own choice.", "As the Fermi level rises through the gap, the defect's charge seems to go from +4 to +3, then −1, then −4. (+4/+3) lies 0.72 eV above the valence-band top and 3.70 eV below the conduction-band bottom. (+3/−1) isn't settled, and came out 1.37 eV above the valence-band top and 3.04 eV below the conduction-band bottom. It takes more than one electron at once (negative U), and there the charge +2 lies 0.38 eV higher, +1 lies 0.06 eV higher and 0 lies 0.12 eV higher. (−1/−4) isn't settled, and came out 2.19 eV above the valence-band top and 2.22 eV below the conduction-band bottom. It takes more than one electron at once (negative U), and there the charge −2 lies 0.25 eV higher and −3 lies 0.59 eV higher.", "Counting from the valence-band top, the study from r²SCAN's energies, in the same gap, has (+4/+3) at 0.60 eV; (+3/−1) at 1.27 eV; (−1/−4) at 1.99 eV. Not all of that study's levels are settled.", "At a charge of −4, its 6 nearest O (at first 1.90 to 2.11 Å away) move about 0.3 Å outwards. At a charge of −1, with one unpaired electron and 95% of the atoms' spin on two O, one O atom nearby moves 1.5 Å, and then has 1 O at 1.33 Å. At a charge of +3, with one unpaired electron and 93% of the atoms' spin on three O, one O atom nearby moves 1.5 Å towards the site, and then has 2 O at 1.34 to 1.37 Å, while one other O atom moves 1.2 Å away from the site, and 5 atoms have between them formed 3 O–O bonds of 1.34 to 1.47 Å. At a charge of +4, with two unpaired electrons and 90% of the atoms' spin on five O, one O atom nearby moves 1.5 Å towards the site, and then has 2 O at 1.35 Å, while one other O atom moves 1.4 Å away from the site, and 5 atoms have between them formed 3 O–O bonds of 1.35 Å.", "At a charge of +1, HSE06 leaves a force of 1.4 eV/Å, net of any in the perfect cell, on an atom of a localised state that misses being stable by 0.06 eV, so that state might gain up to some tenths of an eV by relaxing.", "At a charge of +4 at least one starting structure didn't settle, or rearranged the whole cell, and is left out. At a charge of −2 or above, the vacancy's holes can bond the anions around it in many ways. So further starting structures brought those anions together, or moved one towards the empty site. The most promising new structures, if any, were also relaxed in r²SCAN, and count where it finds them clearly lower. A still lower one isn't ruled out.", "In the study in r²SCAN, the last hole at a charge of +4 is bound hardly more deeply, if at all, than one that traps itself in the perfect crystal, which gains 0.71 eV with its self-interaction avoided. So it may belong or pass to the host, and that charge may not be stable. In such a compound of Ti, HSE06's gap may be too wide as well as too narrow, and the levels' depths err with it."]}, "run_times": {"this_property": ["Our DFT code, r²SCAN single point (13 atoms, 60 k-points): 7 s on 4 vCPUs (Intel Xeon 6975P-C).", "Our DFT code, HSE06 single point with band energies (13 atoms, 32 k-points, bands at 7 k-points): 51 s on 16 vCPUs (AMD EPYC).", "Our DFT code, r²SCAN single point with band energies (13 atoms, 135 k-points, bands at 4 k-points): 11 s on 4 vCPUs (AMD EPYC).", "Our DFT code, r²SCAN DFPT Γ-point phonons, permittivity and Born charges with their ground state (13 atoms, 60 k-points, further k-points of its own for the field's response): 38 s on 4 vCPUs (AMD EPYC 9R45).", "pydefect, finite-size charge corrections, 84 runs: 2 to 4 s each on 4 vCPUs, summing to 3.8 min.", "Its runs, timed or not, include those on the perfect crystal, and the semilocal search for the defect's structures."]}}